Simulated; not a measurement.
{"formula": "Cu2FeF6", "space_group": "P2_1/c", "property": "Bader charges", "method": {"name": "r²SCAN+U (U = 3 eV on Cu and 2.5 eV on Fe), with Bader's analysis of the density", "program": "our DFT code", "known_error": "In our tests on over 100 crystals, our DFT code's and VASP's mean charges of an element differed by 0.01 e in the median, and by about 0.3 e at most, in perchlorates, where our DFT code's match a calculation with all the electrons."}, "notes": ["A Bader charge is not an oxidation state: in a salt it's usually smaller, and in an alloy it also counts how the atoms share the space.", "Our own script averages the atoms' charges, and gives any maximum of the density on a bond between two like atoms of a non-metal or metalloid to those atoms.", "The remaining notes are on the crystal's structure and ground state.", "In our tests on five chlorides and bromides, the gap in r²SCAN with a U was up to 1.5 eV too narrow. We have tested no fluoride, whose gap may be several eV too narrow.", "r²SCAN+U can choose the wrong magnetic order, or give one to a crystal that really has none.", "Where Cu is beyond divalent, the gap and the moments can be false: r²SCAN with a U gave both to LaCuO₃, whose films are paramagnetic metals (Wang et al., arXiv:2504.07369, 2025).", "With a U, an order of the d orbitals can distort a crystal far more than it really does."], "caution": "The crystal's structure or ground state is in some doubt; see the notes after the results.", "structure": {"cell": {"a": 4.548, "b": 5.715, "c": 9.61, "beta": 118.23}, "sites": [["Cu", "4e", 0.1731, 0.0002, 0.6782], ["Fe", "2a", 0, 0, 0], ["F", "4e", 0.0801, 0.1539, 0.8264], ["F", "4e", 0.1975, 0.6585, 0.004], ["F", "4e", 0.4217, 0.1383, 0.1653]], "relaxed_in": "r²SCAN+U (U = 3 eV on Cu and 2.5 eV on Fe)", "starting_structure": "a calculated one from the Alexandria database"}, "values": {"mean_charges_e": {"Cu": 1.42, "Fe": 1.65, "F": -0.75}, "mean_basin_volumes_Å3": {"Cu": 9.5, "Fe": 9.5, "F": 13.6}}, "ground_state": {"method": "r²SCAN+U", "program": "our DFT code", "energy_above_hull_meV_per_atom": 54, "magnetic_order": "antiferromagnetic"}, "notes_on_the_results": {"notes": ["The remaining notes are on the crystal's structure and ground state.", "The crystal's relaxation began in space group Pnnm with 18 atoms in the primitive cell, and didn't keep that symmetry.", "The lowest calculated mixture of competing phases rests on the fitted energy of Cu, with which that metal's compounds are usually off by 0.1 eV for each of its atoms, and seldom by over 0.3. Alloys and other metal-rich compounds of Cu are left out in r²SCAN+U, and one of them might lower the mixture."]}, "run_times": {"this_property": ["Our DFT code, r²SCAN+U single point with Bader charges (36 atoms, 96 k-points, spin-polarised): 91 s on 16 vCPUs (AMD EPYC)."]}}